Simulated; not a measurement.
{"formula": "PrB2O4Cl", "space_group": "P-1", "property": "Bader charges", "method": {"name": "r²SCAN, with Bader's analysis of the density", "program": "our DFT code", "known_error": "In our tests on ten compounds of lanthanides with 4f in the core, our DFT code's charge on the lanthanide was 0.03 to 0.08 e higher than VASP's, and no other element's differed by more."}, "notes": ["Sites are numbered by element in the order of the structure's list, and are given only where an element's atoms differ by 0.05 e or more.", "A Bader charge is not an oxidation state: in a salt it's usually smaller, and in an alloy it also counts how the atoms share the space.", "Our own script averages the atoms' charges, and gives any maximum of the density on a bond between two like atoms of a non-metal or metalloid to those atoms.", "The remaining notes are on the crystal's structure and ground state.", "Pr is calculated as trivalent, with its 4f electrons held in the core, so their moment and levels are left out. Its PAW file is pslibrary's, regenerated with an added f projector that was set by agreement with VASP.", "Pr's filled 4f level can really lie above the anions' bands, and narrow the gap greatly.", "The gap in r²SCAN is usually too narrow, unless a real 4f level lies inside it."], "structure": {"cell": {"a": 4.218, "b": 6.573, "c": 8.125, "alpha": 82.1, "beta": 89.05, "gamma": 72.12}, "sites": [["Pr", "2i", 0.2118, 0.0321, 0.2215], ["B", "2i", 0.1692, 0.3489, 0.8533], ["B", "2i", 0.4339, 0.4376, 0.1934], ["O", "2i", 0.0956, 0.464, 0.176], ["O", "2i", 0.163, 0.1525, 0.9206], ["O", "2i", 0.3681, 0.7639, 0.7915], ["O", "2i", 0.4823, 0.3726, 0.8175], ["Cl", "2i", 0.1463, 0.2019, 0.5424]], "relaxed_in": "r²SCAN", "starting_structure": "a measured one from the Crystallography Open Database"}, "values": {"mean_charges_e": {"Pr": 2.32, "B": 2.43, "O": -1.61, "Cl": -0.76}, "charges_of_unlike_sites_e": {"O1": -1.65, "O2": -1.57, "O3": -1.55, "O4": -1.65}, "mean_basin_volumes_Å3": {"Pr": 17.1, "B": 1.5, "O": 14.1, "Cl": 28.9}}, "ground_state": {"method": "r²SCAN", "program": "our DFT code", "energy_above_hull_meV_per_atom": 0, "magnetic_order_without_4f_moments": "none"}, "run_times": {"this_property": ["Our DFT code, r²SCAN single point with Bader charges (16 atoms, 180 k-points): 12 s on 16 vCPUs (AMD EPYC)."]}}